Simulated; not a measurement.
{"material": "amorphous C₆₄H₃₆ at 2.627 g/cm³", "family": "covalent amorphous films", "design": {"base": "C", "second": "H", "second_percent": 36, "third": null, "third_percent": 0, "fourth": null, "fourth_percent": 0, "packing": 100}, "nominal_atomic_percent": {"C": 64.0, "H": 36.0}, "method": "One cell of this glass, which learned potentials quenched from the melt and DFT then relaxed. One cell's values scatter about the glass's. Springs hindered gas molecules from forming while it was hot, and where there is Si they also hinder any O from bonding to C or H. The density is an input. So fast a quench leaves far more dangling bonds than a real film has, and the composition may really crystallise or unmix. VASP then calculated the cells in r²SCAN+rVV10 at one k-point, without spin. A cell counts as relaxed if no force is over 0.15 eV/Å. A learned potential proposes how the ions follow a strain or a field, and directions in which it slides are pinned. That can leave one cell's modulus a fifth too high. The moduli are Voigt's averages, an upper bound. Neighbours are counted within 0.4 Å of the sum of their covalent radii but not across four-membered rings, and their means are over the atoms other than hydrogen. The mean bond length averages each kind of bond's median, and leaves out bonds to hydrogen. The formation energy is from the elements' crystals and molecules, whose runs had their own cutoff and k-meshes, with no correction. The electrons' responses are plain r²SCAN's. The spectrum is of independent electrons on a finer mesh, with the empty bands raised by HSE06's shift. The index is at 633 nm, from ε∞ in a finite field, with that spectrum's dispersion. A defect's absorption can pull a cell's index below √ε∞.", "check_against_measurements": {"summary": "Against measurements on deposited films, at their measured densities, this method's mean error, and its root-mean-square error in a change, were: Young's modulus 15% high and 31% (9 cases, and 4 with no value); index 31% high and 76% (10 cases, and 7 with no value); dielectric constant κ 4% low and 23% (13 cases, and 1 with no value). Over amorphous materials of all sorts, they were 1% high and 2% for 50 bond lengths, and 1% high and 13% for 53 coordination numbers. The index did no better than predicting no change. No formation energy or thermal conductivity was compared.", "properties": {"Young's modulus": {"bar": "missed, with an error in a change of 31%, against a bar of 22% and 143% for predicting no change", "least_change_taken_as_resolved": "37%"}, "dielectric constant κ": {"bar": "missed, with an error in a change of 23%, against a bar of 15% and 40% for predicting no change", "least_change_taken_as_resolved": "27%"}, "mean bond length": {"bar": "missed, with an error in a change of 2.7% among films, against a bar of 2% and 22% for predicting no change", "least_change_taken_as_resolved": "4%"}, "mean coordination number": {"bar": "missed, with an error in a change of 13% (15% among films), against a bar of 10% and 69% for predicting no change", "least_change_taken_as_resolved": "17%"}}, "failed": {"refractive index": "an error in a change of 76%, against a bar of 3.5% and 18% for predicting no change"}}, "atoms_in_the_cell": {"C": 86, "H": 48}, "density_g_per_cm3": 2.627, "youngs_modulus_gpa": 481.341, "mean_coordination": 3.744, "mean_bond_length_angstrom": 1.504, "formation_energy_ev_per_atom": 0.335, "pressure_gpa": 31.445, "bulk_modulus_gpa": 297.343, "shear_modulus_gpa": 195.636, "failures": [], "structure_from_the_learned_potential": {"cubic_cell_side_angstrom": 8.809, "positions_angstrom": {"C": [[3.642, 5.099, 4.699], [8.251, 4.749, 0.106], [6.594, 2.757, 3.83], [8.698, 1.492, 2.283], [4.361, 0.524, 3.762], [5.762, 2.492, 1.603], [3.318, 0.098, 8.645], [0.637, 4.193, 8.366], [8.551, 0.326, 0.198], [7.882, 0.7, 5.765], [7.916, 3.479, 3.677], [2.621, 2.743, 4.857], [4.829, 7.446, 5.584], [8.295, 1.856, 8.586], [7.94, 5.371, 6.675], [0.577, 2.647, 1.601], [0.509, 4.537, 6.818], [3.227, 8.282, 7.251], [5.015, 1.847, 5.686], [1.948, 6.968, 4.384], [5.253, 4.761, 8.748], [1.665, 4.906, 1.707], [2.545, 5.634, 3.895], [3.714, 3.474, 1.024], [8.246, 7.815, 3.88], [5.168, 3.278, 0.492], [4.87, 7.099, 2.876], [7.805, 4.898, 4.047], [4.458, 7.289, 1.406], [4.079, 4.952, 8.172], [6.627, 8.786, 6.064], [0.236, 2.716, 4.335], [8.541, 3.709, 2.293], [2.595, 1.307, 5.164], [7.184, 7.035, 4.736], [7.68, 8.184, 2.479], [3.109, 7.942, 0.992], [3.927, 4.505, 2.073], [6.237, 5.827, 8.548], [1.782, 6.324, 8.339], [6.143, 1.06, 1.473], [0.649, 2.727, 0.047], [2.714, 6.816, 7.161], [2.822, 2.932, 7.6], [6.987, 7.714, 7.116], [0.333, 1.381, 3.681], [5.526, 0.79, 6.618], [0.537, 6.843, 3.884], [3.046, 4.054, 8.62], [1.763, 6.668, 5.942], [7.342, 8.348, 8.545], [1.482, 3.439, 4.017], [1.405, 4.828, 4.457], [6.058, 7.964, 4.906], [5.319, 2.567, 8.078], [2.99, 3.363, 6.204], [3.117, 4.787, 6.038], [1.719, 2.056, 8.037], [7.896, 4.734, 1.497], [5.057, 6.315, 6.498], [0.219, 5.54, 4.085], [3.778, 5.745, 7.009], [2.829, 5.428, 2.405], [7.732, 6.761, 6.182], [1.835, 4.878, 0.159], [4.319, 8.656, 6.278], [7.463, 5.293, 8.04], [4.001, 0.859, 5.144], [6.78, 5.824, 3.971], [5.797, 3.24, 2.721], [1.237, 3.659, 2.434], [5.507, 8.439, 3.527], [5.944, 2.912, 5.168], [3.736, 1.106, 2.764], [1.065, 8.604, 8.592], [5.16, 4.564, 2.662], [2.073, 0.866, 0.008], [5.771, 6.903, 7.628], [1.588, 5.165, 5.932], [5.642, 5.813, 3.185], [1.725, 7.393, 0.525], [5.758, 1.295, 7.945], [8.708, 0.169, 1.714], [8.701, 0.252, 4.586], [6.446, 0.158, 2.55], [6.285, 0.535, 0.163]], "H": [[5.318, 3.196, 7.222], [7.985, 1.93, 7.562], [2.971, 6.406, 2.017], [0.796, 7.143, 6.193], [2.021, 1.163, 1.05], [4.528, 5.668, 4.706], [8.535, 0.587, 6.617], [7.675, 1.784, 2.206], [2.127, 0.648, 4.482], [1.122, 7.072, 1.356], [0.99, 8.362, 7.541], [6.742, 1.681, 3.664], [7.493, 2.287, 0.34], [0.145, 2.601, 5.392], [4.203, 0.68, 8.765], [4.239, 2.597, 6.176], [5.657, 5.524, 6.057], [2.477, 7.871, 4.121], [0.858, 8.548, 1.95], [7.646, 1.738, 5.713], [6.428, 6.237, 0.728], [3.94, 7.056, 3.407], [3.247, 2.56, 1.327], [7.361, 4.738, 5.998], [2.88, 1.74, 2.878], [3.968, 4.206, 4.22], [2.808, 8.52, 1.858], [3.764, 2.333, 7.804], [8.044, 5.733, 1.912], [1.367, 1.185, 3.459], [6.706, 3.032, 5.942], [4.053, 7.226, 4.89], [3.511, 2.849, 4.241], [7.384, 7.474, 0.358], [4.1, 0.978, 1.777], [5.099, 7.576, 8.125], [5.432, 3.867, 5.184], [7.492, 7.213, 2.009], [0.891, 5.621, 1.906], [4.506, 6.334, 0.931], [1.166, 1.757, 7.151], [0.264, 3.59, 6.383], [2.375, 8.77, 6.823], [5.214, 7.9, 0.95], [0.777, 6.365, 7.933], [6.839, 4.594, 1.565], [0.8, 8.738, 5.072], [2.106, 1.171, 6.101]]}}, "structure_relaxed_by_dft": {"cubic_cell_side_angstrom": 8.809, "positions_angstrom": {"C": [[3.64, 5.105, 4.708], [8.257, 4.762, 0.155], [6.589, 2.731, 3.852], [8.672, 1.484, 2.28], [4.342, 0.515, 3.78], [5.732, 2.446, 1.615], [3.337, 0.114, 8.672], [0.619, 4.207, 8.371], [8.568, 0.332, 0.171], [7.886, 0.675, 5.757], [7.915, 3.447, 3.683], [2.597, 2.753, 4.879], [4.817, 7.438, 5.585], [8.283, 1.871, 8.57], [8.08, 5.589, 6.843], [0.557, 2.656, 1.603], [0.449, 4.612, 6.815], [3.237, 8.298, 7.27], [5.02, 1.856, 5.722], [1.964, 6.977, 4.337], [5.255, 4.723, 8.734], [1.663, 4.909, 1.688], [2.554, 5.634, 3.877], [3.696, 3.445, 1.01], [8.226, 7.801, 3.848], [5.116, 3.224, 0.519], [4.868, 7.107, 2.877], [7.771, 4.828, 4.24], [4.453, 7.294, 1.41], [4.078, 4.942, 8.168], [6.621, 8.771, 6.055], [0.24, 2.695, 4.343], [8.54, 3.704, 2.317], [2.587, 1.306, 5.17], [7.188, 7.035, 4.712], [7.668, 8.132, 2.433], [3.107, 7.959, 1.007], [3.932, 4.491, 2.065], [6.215, 5.846, 8.582], [1.781, 6.345, 8.338], [6.148, 1.026, 1.484], [0.635, 2.737, 0.046], [2.714, 6.841, 7.159], [2.646, 3.06, 7.525], [6.939, 7.699, 7.106], [0.332, 1.365, 3.669], [5.542, 0.762, 6.614], [0.527, 6.821, 3.826], [3.028, 4.054, 8.599], [1.767, 6.725, 5.912], [7.392, 8.304, 8.505], [1.483, 3.436, 4.018], [1.404, 4.84, 4.442], [6.049, 7.956, 4.902], [5.206, 2.489, 8.089], [2.831, 3.413, 6.237], [3.074, 4.828, 6.042], [1.721, 2.059, 8.024], [7.87, 4.705, 1.527], [5.039, 6.309, 6.507], [0.226, 5.54, 4.033], [3.764, 5.757, 7.019], [2.835, 5.419, 2.393], [7.661, 6.723, 6.189], [1.829, 4.896, 0.154], [4.318, 8.65, 6.28], [7.501, 5.409, 8.117], [3.988, 0.855, 5.159], [6.747, 5.829, 3.964], [5.785, 3.203, 2.728], [1.239, 3.66, 2.438], [5.499, 8.441, 3.543], [5.948, 2.934, 5.188], [3.703, 1.106, 2.79], [1.1, 8.634, 8.607], [5.167, 4.55, 2.639], [2.107, 0.899, 0.033], [5.742, 6.91, 7.641], [1.573, 5.218, 5.913], [5.656, 5.816, 3.177], [1.737, 7.41, 0.533], [5.789, 1.198, 7.965], [8.688, 0.161, 1.694], [8.695, 0.231, 4.565], [6.414, 0.119, 2.512], [6.365, 0.508, 0.134]], "H": [[5.697, 3.128, 7.366], [7.972, 1.958, 7.539], [2.993, 6.387, 1.991], [0.852, 7.253, 6.174], [2.054, 1.199, 1.076], [4.523, 5.671, 4.727], [8.536, 0.572, 6.614], [7.66, 1.781, 2.228], [2.127, 0.66, 4.47], [1.119, 7.093, 1.359], [1.053, 8.41, 7.549], [6.723, 1.66, 3.726], [7.475, 2.284, 0.336], [0.172, 2.571, 5.409], [4.229, 0.675, 8.808], [4.345, 2.456, 6.288], [5.649, 5.512, 6.084], [2.475, 7.883, 4.03], [0.844, 8.556, 1.955], [7.647, 1.715, 5.696], [6.323, 6.261, 0.776], [3.942, 7.037, 3.401], [3.179, 2.566, 1.343], [7.679, 4.682, 5.318], [2.861, 1.755, 2.922], [3.965, 4.205, 4.256], [2.804, 8.536, 1.875], [4.178, 2.392, 7.75], [7.969, 5.706, 1.952], [1.365, 1.17, 3.431], [6.72, 3.081, 5.954], [4.037, 7.22, 4.896], [3.523, 2.881, 4.332], [7.456, 7.435, 0.324], [4.056, 1.007, 1.796], [5.064, 7.578, 8.136], [5.426, 3.886, 5.192], [7.526, 7.16, 1.963], [0.892, 5.63, 1.876], [4.498, 6.341, 0.928], [1.146, 1.71, 7.169], [0.132, 3.68, 6.371], [2.396, 8.808, 6.85], [5.207, 7.911, 0.96], [0.777, 6.403, 7.938], [6.817, 4.511, 1.555], [0.804, 8.722, 5.033], [2.077, 1.141, 6.092]]}}, "run_times": ["melt and quenches on learned NEPs in LAMMPS, and an anneal on PET-MAD-S 1.6, 6 runs (133 to 134 atoms): 6,106 to 14,783 s each on 4 vCPUs (AMD EPYC, Intel Xeon).", "r²SCAN+rVV10 relaxation in VASP, 6 runs (133 to 134 atoms): 438 to 1,426 s each on 16 vCPUs (AMD EPYC).", "r²SCAN response to a field in VASP, with no result: 3,350 s on 16 vCPUs (AMD EPYC).", "r²SCAN+rVV10 elastic constants in VASP, 6 runs (133 to 134 atoms): 497 to 913 s each on 16 vCPUs (AMD EPYC, Intel Xeon).", "HSE06 levels in VASP, 4 runs (133 to 134 atoms): 68 to 508 s each on 16 vCPUs (AMD EPYC, Intel Xeon).", "r²SCAN optical spectrum in VASP, 4 runs (133 to 134 atoms): 348 to 500 s each on 16 vCPUs (AMD EPYC).", "r²SCAN response to a field in VASP, 3 runs (133 to 134 atoms): 622 to 1,525 s each on 16 vCPUs (AMD EPYC).", "r²SCAN+rVV10 force constants in VASP, 3 runs (133 to 134 atoms): 327 to 660 s each on 16 vCPUs (AMD EPYC, Intel Xeon)."]}